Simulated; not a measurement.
{"series": "Responses to fields and strains: AlN with 12 X on cation sites and 12 Ti on cation sites, in a cell of 48 formula units, stress-free", "what_changes": "the element X", "about": "These values are gathered from the members' own records, and the series may have further members that aren't given here. A pair of members is compared in the methods that have both. The methods disagree on it if two put it in opposite orders, each by more than any stated margin, and it's otherwise too close to tell if one is within that margin. Signs are counted likewise. A percentage is null where the mean size is within the margin. Agreement between methods doesn't show that they're right.", "quantities": [{"quantity": "the wurtzite phase's static permittivity along c", "methods_and_checks": ["DFT, for one domain at 0 K, from structures that the learned potential PET-MAD proposed. Each functional has its own relaxations. Against measurements, the static permittivity of stress-free cells in r²SCAN+rVV10 had errors of −35 to +15% (9 values) in AlN and its alloys."], "members": [{"member": "Mg", "r²SCAN+rVV10": 12.39, "r²SCAN": 12.36, "PBEsol": 13.41, "LDA": 13.25, "HSE06": 12.2}, {"member": "Ca", "r²SCAN+rVV10": 13.4, "r²SCAN": 13.46, "PBEsol": 14.48, "LDA": 14.26, "HSE06": 13.25}, {"member": "Zn", "r²SCAN+rVV10": 13.2, "r²SCAN": 13.25, "PBEsol": 14.27, "LDA": 13.96, "HSE06": 12.97}, {"member": "Be", "note": "Its own record lists a doubt. The wurtzite phase's ions don't respond linearly to strains of ±0.5% in r²SCAN+rVV10, so its linear values may hold only for much smaller ones.", "r²SCAN+rVV10": 31.01, "r²SCAN": 19.42, "PBEsol": 24.5, "LDA": 21.98, "HSE06": 19.02}, {"member": "Sr", "r²SCAN+rVV10": 14.76, "r²SCAN": 14.64, "PBEsol": 16.12, "LDA": 16.45, "HSE06": 14.56}], "agreement": {"margin": 0.05, "all methods": {"on_each_member's_sign": {"agree": 5, "disagree": 0}, "on_each_pair's_order": {"agree": 10, "disagree": 0}}, "r²SCAN against r²SCAN+rVV10": {"on_each_member's_sign": {"agree": 5, "disagree": 0}, "on_each_pair's_order": {"agree": 10, "disagree": 0}, "mean_difference": -2.33, "mean_absolute_difference_as_percent_of_the_mean_size": 14.0, "mean_absolute_difference_in_changes_between_members_as_percent_of_their_mean_size": 60.5}, "PBEsol against r²SCAN+rVV10": {"on_each_member's_sign": {"agree": 5, "disagree": 0}, "on_each_pair's_order": {"agree": 10, "disagree": 0}, "mean_difference": -0.396, "mean_absolute_difference_as_percent_of_the_mean_size": 13.0, "mean_absolute_difference_in_changes_between_members_as_percent_of_their_mean_size": 40.7}, "LDA against r²SCAN+rVV10": {"on_each_member's_sign": {"agree": 5, "disagree": 0}, "on_each_pair's_order": {"agree": 10, "disagree": 0}, "mean_difference": -0.972, "mean_absolute_difference_as_percent_of_the_mean_size": 15.6, "mean_absolute_difference_in_changes_between_members_as_percent_of_their_mean_size": 55.5}, "HSE06 against r²SCAN+rVV10": {"on_each_member's_sign": {"agree": 5, "disagree": 0}, "on_each_pair's_order": {"agree": 10, "disagree": 0}, "mean_difference": -2.55, "mean_absolute_difference_as_percent_of_the_mean_size": 15.1, "mean_absolute_difference_in_changes_between_members_as_percent_of_their_mean_size": 61.1}}}, {"quantity": "the wurtzite phase's e33, in C/m²", "methods_and_checks": ["DFT, for one domain at 0 K, from structures that the learned potential PET-MAD proposed. Each functional has its own relaxations. Against measurements, the constants e of stress-free cells in r²SCAN+rVV10 had errors of −13 to +24% (14 values) in AlN and its alloys."], "members": [{"member": "Mg", "r²SCAN+rVV10": 2.08, "r²SCAN": 1.97, "PBEsol": 2.19, "LDA": 2.37, "HSE06": 2.01}, {"member": "Ca", "r²SCAN+rVV10": 1.81, "r²SCAN": 1.73, "PBEsol": 1.94, "LDA": 2.07, "HSE06": 1.73}, {"member": "Zn", "r²SCAN+rVV10": 1.59, "r²SCAN": 1.5, "PBEsol": 1.67, "LDA": 1.79, "HSE06": 1.52}, {"member": "Be", "note": "Its own record lists a doubt. The wurtzite phase's ions don't respond linearly to strains of ±0.5% in r²SCAN+rVV10, so its linear values may hold only for much smaller ones.", "r²SCAN+rVV10": 2.8, "r²SCAN": 2.29, "PBEsol": 3.34, "LDA": 3.58, "HSE06": 2.43}, {"member": "Sr", "r²SCAN+rVV10": 1.5, "r²SCAN": 1.4, "PBEsol": 1.7, "LDA": 1.96, "HSE06": 1.43}], "agreement": {"margin": 0.015, "all methods": {"on_each_member's_sign": {"agree": 5, "disagree": 0}, "on_each_pair's_order": {"agree": 9, "disagree": 1}}, "r²SCAN against r²SCAN+rVV10": {"on_each_member's_sign": {"agree": 5, "disagree": 0}, "on_each_pair's_order": {"agree": 10, "disagree": 0}, "mean_difference": -0.178, "mean_absolute_difference_as_percent_of_the_mean_size": 9.1, "mean_absolute_difference_in_changes_between_members_as_percent_of_their_mean_size": 28.5}, "PBEsol against r²SCAN+rVV10": {"on_each_member's_sign": {"agree": 5, "disagree": 0}, "on_each_pair's_order": {"agree": 9, "disagree": 1}, "mean_difference": 0.212, "mean_absolute_difference_as_percent_of_the_mean_size": 10.8, "mean_absolute_difference_in_changes_between_members_as_percent_of_their_mean_size": 32.7}, "LDA against r²SCAN+rVV10": {"on_each_member's_sign": {"agree": 5, "disagree": 0}, "on_each_pair's_order": {"agree": 9, "disagree": 1}, "mean_difference": 0.398, "mean_absolute_difference_as_percent_of_the_mean_size": 20.3, "mean_absolute_difference_in_changes_between_members_as_percent_of_their_mean_size": 44.0}, "HSE06 against r²SCAN+rVV10": {"on_each_member's_sign": {"agree": 5, "disagree": 0}, "on_each_pair's_order": {"agree": 10, "disagree": 0}, "mean_difference": -0.132, "mean_absolute_difference_as_percent_of_the_mean_size": 6.7, "mean_absolute_difference_in_changes_between_members_as_percent_of_their_mean_size": 19.7}}}, {"quantity": "the wurtzite phase's d33 with its plane clamped, in pm/V", "methods_and_checks": ["DFT, for one domain at 0 K, from structures that the learned potential PET-MAD proposed. Each functional has its own relaxations. Against measurements, the constants d of stress-free cells in r²SCAN+rVV10 had errors of −22 to +28% (9 values) in AlN and its alloys."], "members": [{"member": "Mg", "r²SCAN+rVV10": 9.96, "r²SCAN": 9.24, "PBEsol": 11.67, "LDA": 12.67, "HSE06": 9.4}, {"member": "Ca", "r²SCAN+rVV10": 9.24, "r²SCAN": 8.77, "PBEsol": 10.95, "LDA": 11.46, "HSE06": 8.77}, {"member": "Zn", "r²SCAN+rVV10": 5.93, "r²SCAN": 5.56, "PBEsol": 6.71, "LDA": 6.92, "HSE06": 5.69}, {"member": "Be", "note": "Its own record lists a doubt. The wurtzite phase's ions don't respond linearly to strains of ±0.5% in r²SCAN+rVV10, so its linear values may hold only for much smaller ones.", "r²SCAN+rVV10": 13.26, "r²SCAN": 11.91, "PBEsol": 17.95, "LDA": 18.34, "HSE06": 13.17}, {"member": "Sr", "r²SCAN+rVV10": 7.65, "r²SCAN": 7.12, "PBEsol": 9.55, "LDA": 10.87, "HSE06": 7.22}], "agreement": {"margin": 0.05, "all methods": {"on_each_member's_sign": {"agree": 5, "disagree": 0}, "on_each_pair's_order": {"agree": 10, "disagree": 0}}, "r²SCAN against r²SCAN+rVV10": {"on_each_member's_sign": {"agree": 5, "disagree": 0}, "on_each_pair's_order": {"agree": 10, "disagree": 0}, "mean_difference": -0.688, "mean_absolute_difference_as_percent_of_the_mean_size": 7.5, "mean_absolute_difference_in_changes_between_members_as_percent_of_their_mean_size": 13.0}, "PBEsol against r²SCAN+rVV10": {"on_each_member's_sign": {"agree": 5, "disagree": 0}, "on_each_pair's_order": {"agree": 10, "disagree": 0}, "mean_difference": 2.16, "mean_absolute_difference_as_percent_of_the_mean_size": 23.4, "mean_absolute_difference_in_changes_between_members_as_percent_of_their_mean_size": 47.2}, "LDA against r²SCAN+rVV10": {"on_each_member's_sign": {"agree": 5, "disagree": 0}, "on_each_pair's_order": {"agree": 10, "disagree": 0}, "mean_difference": 2.84, "mean_absolute_difference_as_percent_of_the_mean_size": 30.9, "mean_absolute_difference_in_changes_between_members_as_percent_of_their_mean_size": 54.1}, "HSE06 against r²SCAN+rVV10": {"on_each_member's_sign": {"agree": 5, "disagree": 0}, "on_each_pair's_order": {"agree": 10, "disagree": 0}, "mean_difference": -0.358, "mean_absolute_difference_as_percent_of_the_mean_size": 3.9, "mean_absolute_difference_in_changes_between_members_as_percent_of_their_mean_size": 6.9}}}, {"quantity": "the wurtzite phase's thickness coupling kt², in %", "methods_and_checks": ["DFT, for one domain at 0 K, from structures that the learned potential PET-MAD proposed. Each functional has its own relaxations. Against measurements, the coupling of stress-free cells in r²SCAN+rVV10 had errors of −4 to +94% (7 values) in AlN and its alloys."], "members": [{"member": "Mg", "r²SCAN+rVV10": 15.9, "r²SCAN": 14.3, "PBEsol": 17.7, "LDA": 20.4, "HSE06": 14.9}, {"member": "Ca", "r²SCAN+rVV10": 12.3, "r²SCAN": 11.3, "PBEsol": 14.2, "LDA": 15.8, "HSE06": 11.5}, {"member": "Zn", "r²SCAN+rVV10": 7.5, "r²SCAN": 6.6, "PBEsol": 8.1, "LDA": 9.1, "HSE06": 7.0}, {"member": "Be", "note": "Its own record lists a doubt. The wurtzite phase's ions don't respond linearly to strains of ±0.5% in r²SCAN+rVV10, so its linear values may hold only for much smaller ones.", "r²SCAN+rVV10": 11.9, "r²SCAN": 13.7, "PBEsol": 21.7, "LDA": 25.2, "HSE06": 15.9}, {"member": "Sr", "r²SCAN+rVV10": 8.1, "r²SCAN": 7.1, "PBEsol": 10.2, "LDA": 12.7, "HSE06": 7.4}], "agreement": {"margin": 0.15, "all methods": {"on_each_member's_sign": {"agree": 5, "disagree": 0}, "on_each_pair's_order": {"agree": 8, "disagree": 2}}, "r²SCAN against r²SCAN+rVV10": {"on_each_member's_sign": {"agree": 5, "disagree": 0}, "on_each_pair's_order": {"agree": 9, "disagree": 1}, "mean_difference": -0.54, "mean_absolute_difference_as_percent_of_the_mean_size": 11.3, "mean_absolute_difference_in_changes_between_members_as_percent_of_their_mean_size": 32.9}, "PBEsol against r²SCAN+rVV10": {"on_each_member's_sign": {"agree": 5, "disagree": 0}, "on_each_pair's_order": {"agree": 8, "disagree": 2}, "mean_difference": 3.24, "mean_absolute_difference_as_percent_of_the_mean_size": 29.1, "mean_absolute_difference_in_changes_between_members_as_percent_of_their_mean_size": 89.0}, "LDA against r²SCAN+rVV10": {"on_each_member's_sign": {"agree": 5, "disagree": 0}, "on_each_pair's_order": {"agree": 8, "disagree": 2}, "mean_difference": 5.5, "mean_absolute_difference_as_percent_of_the_mean_size": 49.4, "mean_absolute_difference_in_changes_between_members_as_percent_of_their_mean_size": 116.7}, "HSE06 against r²SCAN+rVV10": {"on_each_member's_sign": {"agree": 5, "disagree": 0}, "on_each_pair's_order": {"agree": 8, "disagree": 2}, "mean_difference": 0.2, "mean_absolute_difference_as_percent_of_the_mean_size": 12.6, "mean_absolute_difference_in_changes_between_members_as_percent_of_their_mean_size": 49.0}}}, {"quantity": "the wurtzite phase's C33, in GPa", "methods_and_checks": ["DFT, for one domain at 0 K, from structures that the learned potential PET-MAD proposed. Each functional has its own relaxations. Against measurements, the stiffness of stress-free cells in r²SCAN+rVV10 had errors of −16 to +14% (19 values) in AlN and its alloys."], "members": [{"member": "Mg", "r²SCAN+rVV10": 209.0, "r²SCAN": 214.0, "PBEsol": 188.0, "LDA": 187.0, "HSE06": 214.0}, {"member": "Ca", "r²SCAN+rVV10": 195.0, "r²SCAN": 197.0, "PBEsol": 177.0, "LDA": 181.0, "HSE06": 198.0}, {"member": "Zn", "r²SCAN+rVV10": 268.0, "r²SCAN": 269.0, "PBEsol": 248.0, "LDA": 258.0, "HSE06": 267.0}, {"member": "Be", "note": "Its own record lists a doubt. The wurtzite phase's ions don't respond linearly to strains of ±0.5% in r²SCAN+rVV10, so its linear values may hold only for much smaller ones.", "r²SCAN+rVV10": 211.0, "r²SCAN": 192.0, "PBEsol": 186.0, "LDA": 195.0, "HSE06": 184.0}, {"member": "Sr", "r²SCAN+rVV10": 196.0, "r²SCAN": 197.0, "PBEsol": 179.0, "LDA": 180.0, "HSE06": 198.0}], "agreement": {"margin": 1.5, "all methods": {"on_each_member's_sign": {"agree": 5, "disagree": 0}, "on_each_pair's_order": {"agree": 6, "disagree": 3, "too_close_to_tell": 1}}, "r²SCAN against r²SCAN+rVV10": {"on_each_member's_sign": {"agree": 5, "disagree": 0}, "on_each_pair's_order": {"agree": 6, "disagree": 3, "too_close_to_tell": 1}, "mean_difference": -2.0, "mean_absolute_difference_as_percent_of_the_mean_size": 2.6, "mean_absolute_difference_in_changes_between_members_as_percent_of_their_mean_size": 30.4}, "PBEsol against r²SCAN+rVV10": {"on_each_member's_sign": {"agree": 5, "disagree": 0}, "on_each_pair's_order": {"agree": 8, "disagree": 1, "too_close_to_tell": 1}, "mean_difference": -20.2, "mean_absolute_difference_as_percent_of_the_mean_size": 9.4, "mean_absolute_difference_in_changes_between_members_as_percent_of_their_mean_size": 11.8}, "LDA against r²SCAN+rVV10": {"on_each_member's_sign": {"agree": 5, "disagree": 0}, "on_each_pair's_order": {"agree": 9, "disagree": 0, "too_close_to_tell": 1}, "mean_difference": -15.6, "mean_absolute_difference_as_percent_of_the_mean_size": 7.2, "mean_absolute_difference_in_changes_between_members_as_percent_of_their_mean_size": 16.1}, "HSE06 against r²SCAN+rVV10": {"on_each_member's_sign": {"agree": 5, "disagree": 0}, "on_each_pair's_order": {"agree": 6, "disagree": 3, "too_close_to_tell": 1}, "mean_difference": -3.6, "mean_absolute_difference_as_percent_of_the_mean_size": 3.5, "mean_absolute_difference_in_changes_between_members_as_percent_of_their_mean_size": 42.2}}}]}